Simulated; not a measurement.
{"step": "CH2OH* → HCHO* + H*", "face": "CoAl(110)", "about": "Part of a network of reactions for the thermal atomic layer deposition of CoAl on itself. The slab was cut from the crystal at rev-vdW-DF2's lattice (a = 2.839 Å), and is 6.2 Å thick, with its lowest 50% of atoms held and Al and Co outermost. It's the face that NiAl and RhAl have lowest in rev-vdW-DF2, and its surface energy is 5% above that of CoAl's own lowest, (210), at the middle of the film's range of chemical potentials. In rev-vdW-DF2's tests of this slab with Cl, CO and an adatom, a finer k-mesh than the energies' moved an energy of adsorption by up to 0.02 eV (0.8%), a wider cell (where the site was the same) by 0.006 eV (0.3%), and more held layers by 0.04 eV (1.9%), where the percentages are of those energies' mean size. The clean slab has no moment in rev-vdW-DF2, but r²SCAN+rVV10 has a magnetic state that is 41 meV an atom lower, which isn't used.", "method": "Plane-wave PAW DFT in our DFT code. rev-vdW-DF2 made the structures and vibrations, from starts that learned potentials proposed, and r²SCAN+rVV10, optB88-vdW and RPBE are single points on those structures. optB88-vdW is close kin to rev-vdW-DF2, so their agreement shows little, and RPBE has no dispersion, so it binds large fragments too weakly. A star marks what is adsorbed. Each fragment is alone in its cell on a clean face, where a film that grows is crowded and rough. Energies are electronic, with no zero-point energy unless they say so. The slab is Al32Co32, with its lowest 32 atoms held, in a cell of 0.91 nm² by 22.5 Å, with a dipole correction. Its k-mesh is 2×2 shifted for structures and 3×3 shifted for energies, which are extrapolated from a Gaussian smearing of 0.2 eV. Each energy had a search for lower electronic states. rev-vdW-DF2's also tested for a magnet, and the other methods have spin only where it found one. Wavenumbers are with the slab held still, so by the reduced mass the stretch of a bond to one of its atoms is too low, by up to about half where that atom is much the lighter. Reactants and products are each at their lowest found, and apart, from runs that aren't among those timed here. Atoms count as bonded within 1.22 times the sum of their covalent radii plus 0.1 Å, and hollows of different stacking aren't told apart.", "search": "The learned potential PET-MAD began 18 scans and 40 guesses with the bonds half made, and refined the lowest, which it also tried at 24 other places. Another learned potential climbed from 32 copies of the lowest tops. DFT tried 3 of the lowest paths, and a lower one may exist. Moves between sites and conformers are taken to be faster than the step. One calculator jumped between all these structures, which is the likely cause of any warning on its trajectory's energy.", "known_errors": ["Against 15 barriers of small molecules on Ru, Rh, Ir and NiAl, derived from measurements (three are those of functionals that match molecular beams, one of them RPBE), the mean absolute error was 0.41 eV (46% of the mean size) in rev-vdW-DF2, 0.50 (55%) in r²SCAN+rVV10, 0.35 (39%) in optB88-vdW and 0.16 (18%) in RPBE. On average rev-vdW-DF2 put the 7 from the gas 0.56 eV (77%) too low, the 5 splittings on the surface 0.29 eV (31%) too low and the 3 recombinations 0.28 eV (22%) too high. In rev-vdW-DF2, 29 differences between them of over 0.2 eV (0.87 on average) were 58% off, and 86% had the right sign. So rev-vdW-DF2 missed our pass mark (0.2 eV and 25%, with differences under 50% off and 85% right in sign). RPBE met it. Trends between faces are barely tested. No measured case had a halogen, a precursor or a large ligand, or was on Mo or a silicide.", "A random 162 steps were searched again on PET-MAD alone, about three times as hard and from another seed. In rev-vdW-DF2 its top was over 0.1 eV lower (about 14% of a typical barrier) in 24, and that much higher in 11. Only 10 of the lower ones were converged saddles that lead to the products, and those were at most 0.5 eV lower.", "As a test of the program alone, VASP made r²SCAN+rVV10 single points on the same structures for 1099 steps of smaller fragments without spin. Its barriers differed from our DFT code's by a mean 0.004 eV (0.6% of their mean size), and by at most 0.03."], "outcome": "The top is a saddle that was converged on DFT's forces, with a negative curvature along its mode. DFT relaxations from its two sides gave the structures before and after it. Those could stop at 0.05 eV/Å, so either may be a shelf and no true minimum.", "top_above_the_reactants_eV": {"rev-vdW-DF2": 0.66, "r²SCAN+rVV10": 0.75, "optB88-vdW": 0.62, "RPBE": 0.65, "range": "0.13 eV, 19% of their mean size (0.13 eV without RPBE)"}, "reaction_energy_eV": {"rev-vdW-DF2": -0.96, "r²SCAN+rVV10": -1.13, "optB88-vdW": -0.92, "RPBE": -0.8, "range": "0.33 eV, 35% of their mean size (0.21 eV without RPBE)", "signs": "agree"}, "rates": {"about": "By transition-state theory, at kT/h over the highest in free energy of the top and the two sides, with no tunnelling, diffusion or count of equivalent paths. Where two fragments meet, a constant is per site, and is to be multiplied by both coverages. The adsorbate's atoms vibrate harmonically on a rigid slab, with imaginary modes and those under 50 cm⁻¹ raised to that, which understates the entropy of what is loosely bound.", "°C": [200, 300, 400], "forward": {"rev-vdW-DF2_zero_point_change_to_the_top_eV": -0.15, "rev-vdW-DF2_prefactor_over_the_top_at_300_°C_per_s": "1.1e+13", "log10_rate_constant_per_s": {"rev-vdW-DF2": [7.6, 8.6, 9.3], "r²SCAN+rVV10": [6.7, 7.8, 8.7], "optB88-vdW": [8.1, 9.0, 9.6], "RPBE": [7.7, 8.7, 9.4], "range": [1.4, 1.2, 0.9], "range_without_RPBE": [1.4, 1.2, 0.9]}}, "backward": {"rev-vdW-DF2_zero_point_change_to_the_top_eV": -0.01, "rev-vdW-DF2_prefactor_over_the_top_at_300_°C_per_s": "1.8e+13", "log10_rate_constant_per_s": {"rev-vdW-DF2": [-3.9, -0.9, 1.3], "r²SCAN+rVV10": [-6.7, -3.2, -0.7], "optB88-vdW": [-3.1, -0.2, 1.9], "RPBE": [-2.1, 0.6, 2.5], "range": [4.6, 3.8, 3.2], "range_without_RPBE": [3.6, 3.0, 2.6]}}}, "in_rev-vdW-DF2": {"apart": {"CH2OH*": "C to 1 Al and 2 Co; H to 1 Co; O to 1 Al", "HCHO*": "C to 1 Al and 2 Co; H to 1 Co; O to 1 Al and 1 Co", "H*": "H to 2 Co"}, "along_the_path": {"before": {"eV_against_the_top_on_the_structures_mesh": -0.52, "parting_O4–H5_Å": 0.98, "bonded": "C to 1 Co; O to 1 Al"}, "top": {"eV_against_the_top_on_the_structures_mesh": 0.0, "parting_O4–H5_Å": 1.32, "bonded": "C to 2 Al and 1 Co; O to 1 Al; H to 1 Co"}, "after": {"eV_against_the_top_on_the_structures_mesh": -1.23, "parting_O4–H5_Å": 2.96, "bonded": "C to 1 Co; O to 1 Al and 1 Co; H to 1 Co"}}, "at_the_top": {"bonds_to_the_slab_Å": {"C1–Co(s)": [2.04], "C1–Al(s)": [2.47, 2.53], "O4–Al(s)": [1.91], "H5–Co(s)": [1.77]}, "own_bonds_Å": {"C1–H2": 1.1, "C1–H3": 1.1, "C1–O4": 1.44}, "bader_charge_e": -0.85, "bader_charges_e": {"C1": 0.06, "H2": 0.06, "H3": 0.02, "O4": -1.12, "H5": 0.13}, "work_function_eV": {"clean": 5.0, "with_it": 4.93}, "d_band_centre_of_the_bonded_atoms_when_clean_eV": -0.72, "largest_move_of_a_slab_atom_Å": 0.11, "wavenumbers_cm-1": "1192i 144 197 253 369 421 509 900 908 1019 1080 1168 1369 2898 2950", "structure_Å": "C1 0.00 0.00 1.72; H2 -1.00 0.13 2.17; H3 0.70 0.64 2.29; O4 0.40 -1.38 1.86; H5 1.56 -1.46 1.25; Al(s) 1.65 0.45 -0.07; Al(s) -0.05 -1.94 0.09; Co(s) -0.78 0.48 -0.10; Co(s) 2.46 -1.85 -0.22"}}, "run_times": ["a search for a fragment's poses with the learned potential PET-MAD (69 atoms): 152 s on 16 vCPUs (AMD EPYC).", "a search for a step's saddles with the learned potential PET-MAD (69 atoms): 1,107 s on 16 vCPUs (AMD EPYC).", "rev-vdW-DF2 search for a saddle and its ends in our DFT code, with the learned potential PET-MAD choosing the steps (69 atoms): 596 s on 16 vCPUs (AMD EPYC).", "rev-vdW-DF2 relaxation of a slab in our DFT code (64 atoms): 17 s on 16 vCPUs (AMD EPYC).", "rev-vdW-DF2 single point on a slab in our DFT code, with a search for lower electronic states, 3 runs (64 to 69 atoms): 11 to 390 s each on 16 vCPUs (AMD EPYC).", "r²SCAN+rVV10 single point on a slab in our DFT code, with a search for lower electronic states, 2 runs (64 to 69 atoms): 62 to 109 s each on 16 vCPUs (AMD EPYC).", "optB88-vdW single point on a slab in our DFT code, with a search for lower electronic states, 2 runs (64 to 69 atoms): 23 to 36 s each on 16 vCPUs (AMD EPYC).", "RPBE single point on a slab in our DFT code, with a search for lower electronic states, 2 runs (64 to 69 atoms): 15 to 31 s each on 16 vCPUs (AMD EPYC).", "searches for saddles and their ends with a learned potential, and not DFT (69 atoms): 28 s on one shared H100.", "rev-vdW-DF2 force constants of an adsorbate by finite differences in our DFT code (69 atoms): 444 s on 16 vCPUs (AMD EPYC)."]}